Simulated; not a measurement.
{"formula": "Ag3F4", "space_group": "P6_3/m", "property": "electric field gradients and quadrupole couplings", "method": {"name": "r²SCAN", "program": "dft", "known_error": "In our tests on 74 crystals, none a known magnet or with a U, 83 quadrupole couplings lay typically 10% from the measured ones, but small ones can be far off, and in four salts with nearly degenerate d orbitals Fe's Mössbauer splittings were mostly 1.6 to 3 times too large."}, "notes": ["The gradients are for atoms at rest. Vzz is the tensor's principal value of largest size. A site's number counts its element's sites in the structure's order.", "The gradients are those of the magnetic state, whose order, uneven filling of the orbitals or slight distortion can give a site a gradient or an asymmetry that the structure's symmetry forbids. Where it makes a site's atoms differ, the largest is given.", "The remaining notes are on the crystal's structure and ground state.", "Without a U, r²SCAN can turn an insulating oxide or halide with moments into a metal.", "r²SCAN can give a metal moments that are too large, or that the real one lacks, and can choose the wrong order."], "caution": "Some of these results are doubtful; see the notes after them.", "values": {"sites": {"Ag": {"Vzz_1e21_V_per_m2": 1.33, "asymmetry": 0.94, "Vzz_axis": "along c (towards a neighbouring F)"}, "F1": {"Vzz_1e21_V_per_m2": -9.59, "asymmetry": 0.0}, "F2": {"Vzz_1e21_V_per_m2": -6.54, "asymmetry": 0.26}}}, "structure": {"cell": {"a": 7.331, "c": 4.608}, "sites": [["Ag", "6h", 0.0334, 0.3642, 0.25], ["F", "2c", "1/3", "2/3", 0.25], ["F", "6h", 0.3361, 0.2719, 0.25]], "relaxed_in": "r²SCAN", "starting_structure": "a calculated one from the Open Quantum Materials Database"}, "ground_state": {"method": "r²SCAN", "program": "dft", "energy_above_hull_meV_per_atom": 27, "magnetic_order": "ferromagnetic", "kind_of_order_is_decided_in_this_method": false}, "notes_on_the_results": {"notes": ["By Löwdin's projections, Ag's d orbitals hold 9.74 electrons, and dxy + dx²−y² − (dxz + dyz)/2 − dz² is +0.04, with z along the axis of Vzz. These counts move charge from anions to cations, so they compare only between sites with like neighbours, and to about 0.03 electron. A positive imbalance makes Vzz more positive, but uneven p orbitals, which aren't counted, often outweigh it.", "At F1 and F2, a coarser mesh of k-points may change the gradient by up to a quarter, or by 0.04 × 10²¹ V/m² where it is small.", "Where the asymmetry is near 1, Vzz's sign and axis say little.", "The remaining notes are on the crystal's structure and ground state.", "The crystal lies 27 meV per atom above another structure of this formula, one built by analogy with a form of ErAg₅F₈, in space group I-42d.", "The magnetic order is undecided, since the lowest states are too close to rank with confidence."]}, "run_times": {"this_property": ["r²SCAN single point with electric field gradients, 2 runs (14 atoms, spin-polarised): 17 s (539 k-points) and 71 s (1,050 k-points) on 16 vCPUs (AMD EPYC).", "r²SCAN single point (14 atoms, 539 k-points, spin-polarised): 24 s on 16 vCPUs (AMD EPYC).", "Together these used 30 vCPU-minutes."]}}